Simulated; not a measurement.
{"formula": "Ni5Pt4", "space_group": "C2/m", "property": "band gap", "method": {"name": "HSE06, without phonons or spin–orbit coupling", "program": "dft", "known_error": "In our tests HSE06 closed several narrow gaps, of up to 0.3 eV, and an optical one of 0.75 eV. A zero can also be false where the real crystal has a lower symmetry."}, "notes": ["The remaining notes are on the crystal's structure and ground state.", "r²SCAN can give a metal moments that are too large, or that the real one lacks, and can choose the wrong order."], "caution": "The crystal's structure or ground state is in some doubt; see the notes after the results.", "structure": {"cell": {"a": 8.355, "b": 3.69, "c": 7.968, "beta": 108.91}, "sites": [["Ni", "2a", 0, 0, 0], ["Ni", "4i", 0.0016, 0, 0.3312], ["Ni", "4i", 0.3332, 0, 0.7798], ["Pt", "4i", 0.3332, 0, 0.442], ["Pt", "4i", 0.3445, 0, 0.112]], "relaxed_in": "r²SCAN", "starting_structure": "a calculated one from the Alexandria database"}, "values": {"band_gap_eV": 0.0}, "ground_state": {"method": "r²SCAN", "program": "dft", "energy_above_hull_meV_per_atom": 31, "band_gap_eV": 0.0, "band_gap_with_spin_orbit_eV": 0.0, "magnetic_order": "ferromagnetic"}, "notes_on_the_results": {"notes": ["Neither spin has a gap at the Fermi level in HSE06.", "The remaining notes are on the crystal's structure and ground state.", "Another structure of this formula, one from Alexandria in space group I4/mmm, lies 6 meV per atom below the crystal."]}, "run_times": {"this_property": ["HSE06 single point with band energies (9 atoms, 144 k-points, bands at 15 k-points, spin-polarised): 1.7 min on 16 vCPUs (AMD EPYC).", "HSE06 single point (9 atoms, 144 k-points, spin-polarised): 77 s on 16 vCPUs (AMD EPYC).", "Together these used 48 vCPU-minutes."]}}